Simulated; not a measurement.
{"material": "amorphous Zr₇₀Ti₃₀ oxide", "family": "amorphous high-κ oxides", "design": {"base": "Zr", "second": "Ti", "second_percent": 30, "third": null, "third_percent": 0, "fourth": null, "fourth_percent": 0, "nitrogen": 0}, "nominal_atomic_percent": {"O": 66.67, "Ti": 10.0, "Zr": 23.33}, "method": "One cell of this glass, which learned potentials quenched from the melt and DFT then relaxed. One cell's values scatter about the glass's. Springs kept the hot anions from pairing. So fast a quench leaves more disorder than a real glass has, and the composition may really crystallise or unmix. VASP then calculated the cells in r²SCAN+rVV10 at one k-point, without spin. A cell counts as relaxed if no force is over 0.15 eV/Å. A learned potential proposes how the ions follow a strain or a field, and directions in which it slides are pinned. That can leave one cell's modulus a fifth too high. The moduli are Voigt's averages, an upper bound. Neighbours are counted within 1.32 times the cation's usual distance to its three nearest anions, and their means are over the cations. The mean bond length averages each kind of bond's median. The formation energy is from the elements' crystals and molecules, whose runs had their own cutoff and k-meshes, with no correction. The electrons' responses are plain r²SCAN's. The spectrum is of independent electrons on a finer mesh, with the empty bands raised by HSE06's shift. Tauc's line is fitted where α is 30,000 to 200,000 per cm, and no gap is given where it ends well below the cells' lowest transitions. The index is at 633 nm, from ε∞ in a finite field, with that spectrum's dispersion.", "check_against_measurements": {"summary": "Against measurements on dense films and bulk glasses of oxides and oxynitrides, this method's mean error, and its root-mean-square error in a change, were: density 1% low and 5% (45 cases); Young's modulus 18% low and 21% (29 cases); index 1% high and 3% (34 cases); dielectric constant κ 3% low and 37% (76 cases); Tauc gap 13% low and 23% (31 cases, and 1 with no value). Over amorphous materials of all sorts, they were 1% high and 2% for 50 bond lengths, and 1% high and 13% for 53 coordination numbers. No formation energy or thermal conductivity was compared.", "properties": {"density": {"bar": "met", "least_change_taken_as_resolved": "12%"}, "Young's modulus": {"bar": "missed, with an error in a change of 21% (23% among films), against a bar of 11% and 64% for predicting no change", "least_change_taken_as_resolved": "26%"}, "refractive index": {"bar": "missed, with an error in a change of 4.1% among films, against a bar of 3.5% and 19% for predicting no change", "least_change_taken_as_resolved": "7%"}, "dielectric constant κ": {"bar": "missed, with an error in a change of 37% (45% among films), against a bar of 15% and 90% for predicting no change", "least_change_taken_as_resolved": "57%"}, "Tauc gap": {"bar": "missed, with an error in a change of 23%, against a bar of 9% and 39% for predicting no change", "least_change_taken_as_resolved": "26%"}, "mean bond length": {"bar": "missed, with an error in a change of 2.7% among films, against a bar of 2% and 22% for predicting no change", "least_change_taken_as_resolved": "4%"}, "mean coordination number": {"bar": "missed, with an error in a change of 13% (15% among films), against a bar of 10% and 69% for predicting no change", "least_change_taken_as_resolved": "17%"}}}, "known_limit": "In the comparison with measurements, five of nine films with much La or Zr had a calculated κ of 1.6 to 1.8 times the measured one, though two of LaLuO₃ had a third too little. So a rise in κ that comes from adding either may not be real.", "atoms_in_the_cell": {"O": 66, "Ti": 10, "Zr": 23}, "density_g_per_cm3": 5.229, "youngs_modulus_gpa": 158.494, "mean_coordination": 6.485, "mean_bond_length_angstrom": 2.092, "formation_energy_ev_per_atom": -3.573, "static_dielectric_constant": 25.231, "refractive_index": 2.297, "tauc_gap_ev": 4.371, "bulk_modulus_gpa": 143.372, "shear_modulus_gpa": 60.229, "electronic_dielectric_constant": 5.056, "hse06_gap_between_levels_at_gamma_ev": 4.451, "failures": [], "structure_from_the_learned_potential": {"cubic_cell_side_angstrom": 10.501, "positions_angstrom": {"O": [[10.422, 1.07, 7.631], [4.315, 5.946, 7.369], [4.756, 0.469, 5.593], [6.776, 5.912, 5.9], [7.139, 4.268, 8.137], [8.815, 5.626, 0.603], [9.629, 3.484, 7.117], [4.09, 7.356, 9.433], [7.251, 0.647, 5.341], [7.425, 8.824, 0.957], [1.612, 3.215, 7.446], [2.408, 9.227, 5.177], [2.11, 1.109, 5.813], [7.706, 3.248, 5.508], [5.038, 3.307, 6.421], [9.755, 7.386, 9.449], [10.454, 4.108, 9.847], [0.796, 5.494, 2.336], [8.156, 9.451, 8.83], [2.137, 7.994, 2.204], [10.062, 7.656, 1.706], [9.238, 9.884, 6.234], [6.864, 9.12, 3.611], [2.798, 4.442, 5.65], [9.252, 5.261, 4.387], [1.778, 1.839, 9.744], [4.852, 9.598, 8.064], [4.875, 7.426, 5.278], [4.365, 1.852, 10.482], [4.357, 4.074, 1.577], [1.792, 2.998, 2.054], [1.971, 9.915, 8.195], [5.73, 4.091, 4.013], [9.26, 1.851, 9.876], [3.559, 2.404, 4.428], [6.748, 8.734, 6.477], [7.127, 7.096, 8.449], [6.768, 2.838, 10.177], [9.318, 3.233, 2.122], [3.937, 1.666, 7.904], [1.645, 5.847, 7.828], [2.162, 9.695, 0.263], [10.255, 9.762, 0.001], [9.433, 6.046, 6.956], [4.629, 7.541, 1.908], [0.29, 8.399, 7.445], [1.37, 6.371, 4.749], [9.519, 0.286, 2.322], [9.791, 1.252, 4.776], [1.686, 0.52, 3.017], [6.937, 4.243, 1.676], [6.73, 0.664, 0.998], [3.791, 5.773, 3.608], [4.924, 1.117, 2.859], [2.292, 5.197, 0.078], [7.18, 2.197, 3.163], [0.041, 8.961, 3.927], [8.595, 7.787, 4.94], [4.547, 9.563, 0.268], [3.988, 4.143, 9.141], [1.722, 7.427, 10.043], [4.073, 9.503, 3.353], [6.798, 6.319, 3.203], [6.846, 1.349, 7.722], [0.737, 3.485, 4.485], [6.128, 6.196, 0.345]], "Ti": [[3.193, 0.469, 4.194], [6.784, 7.495, 4.628], [5.485, 5.683, 1.87], [0.366, 2.502, 8.756], [0.775, 8.795, 9.264], [3.075, 5.818, 8.889], [5.987, 10.455, 6.809], [3.084, 2.579, 6.391], [8.074, 4.754, 6.729], [3.365, 8.142, 0.586]], "Zr": [[5.551, 2.96, 8.54], [5.696, 9.693, 1.988], [2.191, 4.447, 3.471], [8.715, 9.952, 4.183], [4.742, 5.215, 5.435], [0.172, 2.042, 3.096], [7.807, 4.182, 3.526], [8.371, 0.046, 10.424], [0.893, 10.045, 6.355], [0.654, 9.467, 1.882], [0.707, 4.847, 6.369], [5.823, 2.467, 1.511], [3.442, 0.269, 9.36], [8.586, 3.633, 0.257], [3.204, 7.795, 3.946], [8.729, 1.626, 6.534], [2.866, 3.279, 0.31], [5.36, 7.614, 7.679], [8.761, 8.058, 7.312], [0.352, 6.028, 0.362], [5.788, 2.099, 4.652], [10.25, 6.848, 3.635], [7.856, 7.263, 10.359]]}}, "structure_relaxed_by_dft": {"cubic_cell_side_angstrom": 10.488, "positions_angstrom": {"O": [[10.429, 1.072, 7.609], [4.319, 5.941, 7.36], [4.728, 0.474, 5.582], [6.766, 5.913, 5.908], [7.109, 4.285, 8.141], [8.831, 5.596, 0.616], [9.615, 3.48, 7.112], [4.085, 7.34, 9.429], [7.227, 0.636, 5.347], [7.406, 8.822, 0.923], [1.609, 3.21, 7.417], [2.425, 9.211, 5.186], [2.095, 1.123, 5.767], [7.685, 3.244, 5.512], [5.027, 3.31, 6.409], [9.716, 7.398, 9.44], [0.011, 4.091, 9.872], [0.801, 5.491, 2.348], [8.153, 9.537, 8.734], [2.128, 7.967, 2.194], [10.027, 7.645, 1.706], [9.239, 9.896, 6.207], [6.862, 9.105, 3.6], [2.8, 4.453, 5.636], [9.278, 5.243, 4.442], [1.78, 1.828, 9.717], [4.851, 9.588, 8.071], [4.869, 7.413, 5.253], [4.351, 1.855, 10.467], [4.343, 4.055, 1.588], [1.783, 2.989, 2.036], [1.965, 9.894, 8.18], [5.739, 4.095, 3.989], [9.243, 1.866, 9.827], [3.554, 2.431, 4.405], [6.717, 8.721, 6.464], [7.128, 7.116, 8.475], [6.76, 2.846, 10.167], [9.327, 3.232, 2.145], [3.925, 1.652, 7.878], [1.636, 5.826, 7.804], [2.133, 9.664, 0.255], [10.218, 9.768, 10.484], [9.403, 6.041, 6.971], [4.626, 7.509, 1.892], [0.287, 8.379, 7.424], [1.384, 6.381, 4.745], [9.516, 0.294, 2.331], [9.745, 1.29, 4.763], [1.701, 0.5, 2.999], [6.943, 4.216, 1.695], [6.697, 0.666, 0.989], [3.807, 5.758, 3.586], [4.906, 1.115, 2.882], [2.34, 5.233, 0.113], [7.179, 2.167, 3.163], [0.051, 8.952, 3.93], [8.587, 7.783, 4.962], [4.51, 9.558, 0.288], [3.932, 4.115, 9.098], [1.703, 7.421, 10.003], [4.06, 9.478, 3.327], [6.826, 6.304, 3.215], [6.813, 1.371, 7.707], [0.76, 3.478, 4.484], [6.125, 6.148, 0.378]], "Ti": [[3.211, 0.476, 4.165], [6.786, 7.497, 4.631], [5.478, 5.646, 1.922], [0.372, 2.506, 8.729], [0.749, 8.789, 9.243], [3.066, 5.802, 8.863], [5.96, 10.446, 6.796], [3.075, 2.576, 6.375], [8.062, 4.755, 6.739], [3.351, 8.106, 0.582]], "Zr": [[5.54, 2.951, 8.531], [5.686, 9.666, 1.975], [2.221, 4.421, 3.456], [8.703, 9.967, 4.17], [4.74, 5.206, 5.429], [0.192, 2.026, 3.1], [7.84, 4.146, 3.545], [8.338, 0.063, 10.373], [0.906, 10.025, 6.335], [0.647, 9.447, 1.867], [0.692, 4.842, 6.321], [5.81, 2.455, 1.517], [3.424, 0.267, 9.349], [8.585, 3.618, 0.274], [3.185, 7.779, 3.957], [8.71, 1.609, 6.548], [2.847, 3.281, 0.294], [5.362, 7.605, 7.687], [8.752, 8.063, 7.308], [0.381, 6.015, 0.377], [5.782, 2.106, 4.645], [10.241, 6.852, 3.644], [7.841, 7.208, 10.39]]}}, "run_times": ["melt and quench on the learned potential PET-MAD-S 1.6 (with VASP's single points, to correct its pressure), 6 runs (99 to 102 atoms): 5,147 to 8,350 s each on 4 vCPUs (AMD EPYC, Intel Xeon).", "r²SCAN+rVV10 relaxation in VASP, 6 runs (99 to 102 atoms): 471 to 977 s each on 16 vCPUs (AMD EPYC, Intel Xeon).", "r²SCAN response to a field in VASP, 4 runs (99 to 102 atoms): 1,014 to 2,519 s each on 16 vCPUs (AMD EPYC, Intel Xeon).", "r²SCAN+rVV10 force constants in VASP, 4 runs (99 to 102 atoms): 714 to 837 s each on 16 vCPUs (AMD EPYC).", "r²SCAN+rVV10 elastic constants in VASP, 6 runs (99 to 102 atoms): 895 to 1,603 s each on 16 vCPUs (AMD EPYC, Intel Xeon).", "HSE06 levels in VASP, 4 runs (99 to 102 atoms): 207 to 329 s each on 16 vCPUs (AMD EPYC, Intel Xeon).", "r²SCAN optical spectrum in VASP, 4 runs (99 to 102 atoms): 570 to 975 s each on 16 vCPUs (AMD EPYC, Intel Xeon)."]}